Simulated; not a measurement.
{"formula": "Cu3VS4", "space_group": "P-43m", "property": "the optical frequencies, with the atoms that move in each", "method": {"name": "lattice dynamics at Γ, starting from the crystal as relaxed in B3LYP", "program": "our DFT code", "run_in": "B3LYP", "as_run": ["Our DFT code calculated the vibrations at Γ by perturbation theory in B3LYP, for the relaxed crystal. The force constants come from a coarser k-mesh than usual, and are corrected by the change that r²SCAN shows between the two."], "in_general": "The harmonic frequencies at the zone centre of the primitive cell are calculated in the ground state's own method and magnetic order, for a metal or an insulator. They leave out the longitudinal shift, anharmonicity and the rest of the zone, so they can't show that a crystal is stable. Against 15 or more crystals' measurements, r²SCAN's and HSE06's highest frequency was typically 2 or 3% off, more if soft. Our DFT code gives the force constants, or VASP the forces on displaced atoms, from which our own scripts take them. The scripts impose the crystal's symmetry and the acoustic sum rule, and find the modes."}, "notes": ["Our DFT code calculated the vibrations at Γ by perturbation theory in B3LYP, for the relaxed crystal. The force constants come from a coarser k-mesh than usual, and are corrected by the change that r²SCAN shows between the two."], "values": {"lowest_optical_vibration_at_Γ_in_cm⁻¹": 84, "highest_vibration_at_Γ_without_the_longitudinal_shift_in_cm⁻¹": 445}, "structure": {"cell": {"a": 5.567}, "sites": [["Cu", "3c", 0, 0.5, 0.5], ["V", "1b", 0.5, 0.5, 0.5], ["S", "4e", 0.2721, 0.2721, 0.2721]], "relaxed_in": "B3LYP", "starting_structure": "a measured one from the Crystallography Open Database"}, "notes_on_the_results": {"notes": ["Optical vibrations at Γ in cm⁻¹, each with the element that has the largest share of its kinetic energy: 84 (×3, 89% Cu), 134 (×3, 92% Cu), 181 (×3, 47% Cu), 233 (×3, 89% S), 276 (×3, 87% S), 289 (×2, 100% S), 399 (100% S), 445 (×3, 50% V). In a polar crystal these are the transverse frequencies.", "Each element's frequency in cm⁻¹, if one of its atoms moved in every primitive cell, all in step, with the other atoms held, as a root mean square over sites and directions: Cu 133, V 337 and S 287. The root mean square of all the frequencies at Γ, with the three acoustic ones as zero, is 249 cm⁻¹."]}, "run_times": {"this_calculation": ["Our DFT code, B3LYP DFPT Γ-point phonons with their ground state (8 atoms, 54 k-points): 3.2 min on 16 vCPUs (AMD EPYC).", "Our DFT code, r²SCAN DFPT Γ-point phonons with their ground state (8 atoms, 54 k-points): 2.3 min on 4 vCPUs (Intel Xeon).", "Our DFT code, r²SCAN DFPT Γ-point phonons with their ground state (8 atoms, 128 k-points): 74 s on 16 vCPUs (Intel Xeon).", "Together these used 80 vCPU-minutes."]}}